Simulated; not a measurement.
{"formula": "Cs3LiU2Se6", "space_group": "C2/m", "property": "magnetic ground state among collinear orders", "method": {"name": "r²SCAN+rVV10", "program": "dft", "known_error": "On compounds of Ce, Yb and the actinides in our tests, it told rightly whether a magnet has a net moment or is an antiferromagnet in 29 of 41, and gave moments to 30 of 43 that have no magnetic order. Its competing phases and elements may have used any of our builds. Put on one zero, their energies agreed within 0.13 meV per atom in nine of ten, but about one magnetic run in fifty ended in another state."}, "notes": ["The moments are spins alone, and a site's is that within a sphere whose radius is about 0.4 of its atom's shortest bond.", "A label such as Se1 counts that element's sites, in the structure's order.", "The values with spin–orbit coupling rest on a further run, with no atom moved and the spins started along c. All the others leave it out. A small change in an actinide's spin doesn't show that the coupling matters little.", "The polarisation is averaged over about 0.1 eV.", "A partly filled 5f shell has several states in r²SCAN, and a calculation can end in one that is up to 0.1 eV per atom above the lowest, with another gap and another ranking of the magnetic orders.", "The moments on uranium are the spins alone, without the orbital moment, which opposes the spin and is usually as large or larger. The real moments on uranium, and their order, may be quite different, or they may vanish.", "The ground state's two gaps alone don't show whether spin–orbit coupling has inverted the bands.", "r²SCAN+rVV10 can give a metal moments that are too large, or that the real one lacks, and can choose the wrong order."], "caution": "Some of these results are doubtful; see the notes after them.", "values": {"magnetic_order": "ferromagnetic", "kind_of_order_is_decided_in_this_method": false, "net_moment_μB_per_formula_unit": 4.0, "magnetisation_T": 0.12, "site_moments_μB": {"U": 2.05, "Se1": -0.08, "Se2": -0.08}, "spin_polarisation_at_fermi_level_percent": 100, "whole_band_gap_of_the_insulating_spin_eV": 2.86, "with_spin_orbit": {"sizes_of_spin_moments_μB": {"U": 1.89}, "net_spin_moment_μB_per_formula_unit": 3.77}, "without_it_on_the_same_k_points": {"sizes_of_spin_moments_μB": {"U": 1.97}, "net_spin_moment_μB_per_formula_unit": 4.0}, "list_of_orders": [{"order": "spins opposed in half of the U–U pairs at 4.23 Å, none at 4.25 Å and none at 8.62 Å", "energy_meV_per_magnetic_atom": -54}, {"order": "spins opposed in half of the U–U pairs at 4.23 Å, none at 4.25 Å and all at 8.62 Å", "energy_meV_per_magnetic_atom": -54}, {"order": "spins opposed in none of the U–U pairs at 4.23 Å, all at 4.25 Å and none at 8.62 Å", "energy_meV_per_magnetic_atom": -50}, {"order": "spins opposed in none of the U–U pairs at 4.23 Å, all at 4.25 Å and all at 8.62 Å", "energy_meV_per_magnetic_atom": -50}, {"order": "parallel spins", "energy_meV_per_magnetic_atom": 0}, {"order": "spins opposed in all of the U–U pairs at 4.23 Å, all at 4.25 Å and none at 8.62 Å", "energy_meV_per_magnetic_atom": 4.9}]}, "structure": {"cell": {"a": 7.334, "b": 12.727, "c": 8.623, "beta": 106.22}, "sites": [["Cs", "2a", 0, 0, 0], ["Cs", "4g", 0, 0.3424, 0], ["Li", "2d", 0, 0.5, 0.5], ["U", "4h", 0, 0.167, 0.5], ["Se", "4i", 0.2152, 0, 0.6813], ["Se", "8j", 0.2368, 0.3249, 0.6881]], "relaxed_in": "r²SCAN+rVV10", "starting_structure": "a calculated one from the Alexandria database"}, "ground_state": {"method": "r²SCAN+rVV10", "program": "dft", "energy_above_hull_meV_per_atom": 11}, "notes_on_the_results": {"notes": ["By their coarse meshes of k-points, the list's energies can be several meV off.", "The magnetic order is undecided, since the states that were compared may fill their orbitals differently. The values are for the one that ends lowest.", "This is the lowest state found from 13 collinear starts. The list's distances and energies, per U, are from rougher runs with fewer k-points, on the structure relaxed from parallel spins. With the two compared states relaxed and with the full k-points, the best other state lies 15.2 meV per U higher. The gap depends on the magnetic order: on the k-points of the final runs in r²SCAN+rVV10, an order with opposed spins at +15.2 meV per U has a gap of about 0.4 eV, where the given order has none. The list leaves out further states, from 0.0 up.", "The rougher runs and the final ones disagree by far more than their k-points explain, so they probably reached different fillings of the orbitals. So the differences from parallel spins in the list aren't couplings of the spins, and the order is in doubt.", "It is a half-metal, with its gap in the minority spin. r²SCAN puts the filled 5f levels of uranium too high and the empty ones too low, which can close a gap, and then makes its magnetic order and spin polarisation unreliable.", "The ground state's bands, in r²SCAN+rVV10, touch or overlap only slightly, and that functional can close a real gap."]}}